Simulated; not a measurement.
{"material": "amorphous In₆₇Ga₃₃ oxide", "family": "amorphous oxide semiconductors", "design": {"base": "In", "second": "Ga", "second_percent": 33, "third": null, "third_percent": 0, "fourth": null, "fourth_percent": 0}, "nominal_atomic_percent": {"Ga": 13.2, "In": 26.8, "O": 60.0}, "method": "The learned potential PET-MAD-S 1.6 cooled 6 melts of about 100 atoms (starting temperature 3300 to 3800 K) at 72 to 250 K/ps, with its pressure corrected to DFT's, to 45% of their starting temperature, and then to 300 K in a few ps. r²SCAN+rVV10 then relaxed each glass's atoms and volume at 0 K. Springs kept the hot anions from pairing. So fast a quench leaves more disorder than a real glass has, and the composition may really crystallise or unmix. VASP then calculated the cells in r²SCAN+rVV10 at one k-point, without spin. A cell counts as relaxed if no force is over 0.15 eV/Å. A learned potential proposes how the ions follow a strain or a field, and directions in which it slides are pinned. That can leave one cell's modulus a fifth too high. The moduli are Voigt's averages, an upper bound. Neighbours are counted within 1.32 times the cation's usual distance to its three nearest anions, and their means are over the cations. The mean bond length averages each kind of bond's median. The formation energy is from the elements' crystals and molecules, whose runs had their own cutoff and k-meshes, with no correction. The electrons' responses are plain r²SCAN's. ε∞ is from our DFT code, by perturbation theory on a 3×3×3 mesh, with the cells as VASP had relaxed them. The ions' part of κ is VASP's, with Born charges from a finite field at one k-point. The spectrum is VASP's, of independent electrons on a 3×3×3 mesh, with the empty bands raised by HSE06's shift. Tauc's line is fitted where α is 30,000 to 200,000 per cm, and no gap is given where it ends well below the cells' lowest transitions. The index is at 633 nm, from our DFT code's ε∞, with that spectrum's dispersion.", "check_against_measurements": {"summary": "Against measurements on dense films and bulk glasses of oxides and oxynitrides, this method's mean error, and its root-mean-square error in a change, were: density 1% low and 5% (45 cases); Young's modulus 18% low and 21% (29 cases); index 1% high and 3% (34 cases); dielectric constant κ 3% low and 37% (76 cases); Tauc gap 13% low and 23% (31 cases, and 1 with no value). Over amorphous materials of all sorts, they were 1% high and 2% for 50 bond lengths, and 1% high and 13% for 53 coordination numbers. No formation energy or thermal conductivity was compared. Those cases had ε∞ from VASP's finite field at one k-point, so the index and κ with our DFT code's ε∞ haven't been compared with measurements.", "properties": {"density": {"bar": "met", "least_change_taken_as_resolved": "12%"}, "Young's modulus": {"bar": "missed, with an error in a change of 21% (23% among films), against a bar of 11% and 64% for predicting no change", "least_change_taken_as_resolved": "26%"}, "refractive index": {"bar": "missed, with an error in a change of 4.1% among films, against a bar of 3.5% and 19% for predicting no change", "least_change_taken_as_resolved": "7%"}, "dielectric constant κ": {"bar": "missed, with an error in a change of 37% (45% among films), against a bar of 15% and 90% for predicting no change", "least_change_taken_as_resolved": "57%"}, "mean bond length": {"bar": "missed, with an error in a change of 2.7% among films, against a bar of 2% and 22% for predicting no change", "least_change_taken_as_resolved": "4%"}, "mean coordination number": {"bar": "missed, with an error in a change of 13% (15% among films), against a bar of 10% and 69% for predicting no change", "least_change_taken_as_resolved": "17%"}}}, "density_g_per_cm3": {"mean": 6.365, "standard_error": 0.037, "cells": 6}, "youngs_modulus_gpa": {"mean": 101.299, "standard_error": 2.784, "cells": 6}, "refractive_index": {"mean": 2.123, "standard_error": 0.005, "cells": 4}, "static_dielectric_constant": {"mean": 15.078, "standard_error": 0.442, "cells": 4}, "mean_coordination": {"mean": 5.225, "standard_error": 0.032, "cells": 6}, "mean_bond_length_angstrom": {"mean": 2.08, "standard_error": 0.003, "cells": 6}, "formation_energy_ev_per_atom": {"mean": -1.838, "standard_error": 0.004, "cells": 6}, "reuss_lower_bound_on_youngs_modulus_gpa": 93.407, "neighbours": {"Ga": {"O": {"number": 4.456, "median_distance_angstrom": 1.883}}, "In": {"O": {"number": 5.602, "median_distance_angstrom": 2.157}}, "O": {"Ga": {"number": 0.978, "median_distance_angstrom": 1.883}, "In": {"number": 2.506, "median_distance_angstrom": 2.157}}}, "notes_on_the_results": {"remarks": ["1 of the 6 melts showed Bragg peaks at first, and ended amorphous only when cooled again, faster.", "HSE06's highest filled and lowest empty levels at Γ, which may be a defect's, lie 2.30, 2.25, 2.15, 2.36 eV apart in the cells. It puts the six levels on each side of the gap 1.09 eV further apart, on average, than r²SCAN does.", "No Tauc gap is given, since the fitted line ends below the cells' lowest transitions.", "The cells' own indices are 2.131, 2.127, 2.110, 2.123, and those cells' mean density is 6.379 g/cm³."]}, "run_times": ["melt and quench on the learned potential PET-MAD-S 1.6, 5 runs (100 atoms): 5,705 to 9,608 s each on 4 vCPUs (AMD EPYC, Intel Xeon).", "r²SCAN response to a field in our DFT code, 4 runs (100 atoms): 27 to 30 s each on one H100."]}